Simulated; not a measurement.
{"material": "amorphous Ge₃₁Sb₁₆Se₅₃", "family": "selector and phase-change alloys", "design": {"base": "Se", "second": "Ge", "second_percent": 31, "third": "Sb", "third_percent": 16, "fourth": null, "fourth_percent": 0}, "nominal_atomic_percent": {"Ge": 31.0, "Sb": 16.0, "Se": 53.0}, "method": "One cell of this glass, which learned potentials quenched from the melt and DFT then relaxed. One cell's values scatter about the glass's. The melts were cooled under a load, which was chosen to bring six trial glasses near their measured densities. So fast a quench leaves more disorder than a real glass has, and the composition may really crystallise or unmix. VASP then calculated the cells in r²SCAN+rVV10 at one k-point, without spin. A cell counts as relaxed if no force is over 0.15 eV/Å. A learned potential proposes how the ions follow a strain or a field, and directions in which it slides are pinned. That can leave one cell's modulus a fifth too high. The moduli are Voigt's averages, an upper bound. Neighbours are counted within 0.4 Å of the sum of their covalent radii but not across four-membered rings, and their means are over the atoms. The mean bond length averages each kind of bond's median. The formation energy is from the elements' crystals and molecules, whose runs had their own cutoff and k-meshes, with no correction. The electrons' responses are plain r²SCAN's. The spectrum is of independent electrons on a finer mesh, with the empty bands raised by HSE06's shift. Tauc's line is fitted where α is 100,000 to 400,000 per cm. The index is at 1550 nm, from that spectrum alone. The index leaves out the defects' absorption, below the Tauc gap or under 0.25 eV in r²SCAN. A nearly gapless cell's index can be a fifth from the others'.", "check_against_measurements": {"summary": "Against measurements on chalcogenide films and glasses, this method's mean error, and its root-mean-square error in a change, were: density 3% low and 4% (32 cases, and 1 with no value); Young's modulus 14% low and 20% (32 cases); index 7% high and 11% (18 cases); dielectric constant κ 4% high and 24% (8 cases, and 2 with no value); Tauc gap 22% low and 29% (27 cases). Over amorphous materials of all sorts, they were 1% high and 2% for 50 bond lengths, and 1% high and 13% for 53 coordination numbers. Between like materials the Tauc gap did no better than predicting no change. There were too few cases to judge dielectric constant κ. No formation energy or thermal conductivity was compared.", "properties": {"density": {"bar": "met", "least_change_taken_as_resolved": "10%"}, "Young's modulus": {"bar": "missed, with an error in a change of 20%, against a bar of 13% and 44% for predicting no change", "least_change_taken_as_resolved": "22%"}, "refractive index": {"bar": "missed, with an error in a change of 11%, against a bar of 3.5% and 22% for predicting no change", "least_change_taken_as_resolved": "13%"}, "mean bond length": {"bar": "missed, with an error in a change of 2.7% among films, against a bar of 2% and 22% for predicting no change", "least_change_taken_as_resolved": "4%"}, "mean coordination number": {"bar": "missed, with an error in a change of 13% (15% among films), against a bar of 10% and 69% for predicting no change", "least_change_taken_as_resolved": "17%"}}, "failed": {"Tauc gap, between like materials": "an error in a change of 29%, against a bar of 9% and 24% for predicting no change"}}, "atoms_in_the_cell": {"Ge": 31, "Sb": 16, "Se": 53}, "density_g_per_cm3": 4.922, "youngs_modulus_gpa": 27.357, "mean_coordination": 2.82, "mean_bond_length_angstrom": 2.525, "formation_energy_ev_per_atom": -0.144, "bulk_modulus_gpa": 20.217, "shear_modulus_gpa": 10.733, "failures": [], "structure_from_the_learned_potential": {"cubic_cell_side_angstrom": 14.097, "positions_angstrom": {"Ge": [[9.804, 0.873, 14.051], [13.195, 6.838, 1.531], [1.629, 5.714, 13.466], [2.684, 0.687, 2.039], [1.065, 12.873, 12.338], [3.908, 11.541, 0.317], [5.143, 9.437, 11.894], [1.588, 1.032, 11.034], [6.853, 5.19, 4.226], [3.485, 13.228, 3.915], [4.219, 4.198, 1.483], [13.037, 10.175, 9.853], [0.406, 2.321, 5.396], [13.606, 9.236, 4.2], [2.934, 0.969, 7.5], [5.604, 0.567, 9.902], [13.899, 9.498, 12.134], [9.698, 8.886, 2.871], [11.215, 5.406, 10.135], [5.105, 0.705, 1.559], [6.05, 3.793, 8.83], [11.801, 0.221, 4.24], [0.206, 7.045, 11.877], [13.243, 8.682, 7.796], [13.868, 12.973, 6.835], [12.817, 9.107, 0.381], [5.691, 12.365, 6.711], [11.483, 6.967, 8.213], [11.509, 2.361, 6.94], [6.825, 8.179, 0.448], [1.255, 7.766, 6.738]], "Sb": [[11.926, 3.536, 13.373], [7.072, 12.466, 10.368], [9.221, 7.367, 5.749], [1.781, 3.224, 2.296], [3.076, 6.382, 9.881], [8.942, 2.972, 2.809], [6.524, 8.85, 8.364], [11.58, 13.154, 10.971], [9.355, 2.508, 10.417], [9.32, 8.432, 12.308], [3.399, 4.798, 6.236], [10.839, 12.657, 2.31], [6.572, 11.381, 3.107], [0.906, 3.172, 13.676], [4.27, 5.434, 13.148], [8.144, 0.473, 6.692]], "Se": [[12.907, 12.31, 13.021], [4.764, 5.792, 3.235], [9.156, 3.041, 13.32], [7.103, 8.619, 2.752], [0.423, 1.173, 7.709], [0.911, 5.46, 6.104], [4.484, 7.994, 14.0], [12.312, 10.076, 6.051], [6.888, 6.324, 6.312], [7.042, 2.862, 4.604], [13.517, 10.599, 2.231], [0.493, 6.101, 9.693], [1.778, 9.073, 4.824], [12.578, 7.154, 3.804], [5.788, 13.171, 0.043], [12.259, 4.622, 1.626], [8.89, 5.684, 3.146], [6.113, 2.768, 0.986], [9.496, 8.364, 8.231], [1.493, 6.713, 1.536], [8.832, 12.868, 8.537], [10.453, 9.721, 0.28], [3.425, 3.902, 8.853], [5.784, 14.034, 3.889], [5.812, 1.448, 7.608], [11.163, 2.574, 4.305], [3.852, 11.049, 2.828], [9.136, 2.713, 7.615], [11.903, 6.465, 12.245], [10.985, 5.54, 6.394], [3.014, 2.413, 5.202], [5.205, 11.12, 8.928], [14.051, 12.27, 9.365], [12.068, 1.21, 0.534], [9.517, 11.17, 3.974], [3.107, 12.719, 6.272], [9.343, 13.238, 12.532], [3.422, 7.924, 7.808], [6.243, 2.556, 11.036], [8.697, 0.126, 1.963], [8.204, 6.491, 13.69], [0.067, 0.214, 4.013], [1.836, 12.964, 0.687], [7.33, 10.113, 13.184], [6.142, 10.328, 5.47], [3.062, 2.187, 12.668], [10.729, 10.793, 10.198], [1.929, 10.537, 12.109], [11.336, 13.811, 6.588], [6.281, 7.611, 10.605], [8.862, 5.067, 10.356], [3.394, 13.755, 9.982], [12.008, 3.158, 10.06]]}}, "structure_relaxed_by_dft": {"cubic_cell_side_angstrom": 14.143, "positions_angstrom": {"Ge": [[9.821, 0.76, 14.132], [13.088, 6.982, 1.223], [1.54, 5.723, 13.484], [2.629, 0.658, 1.929], [1.096, 12.958, 12.249], [3.992, 11.574, 0.218], [5.212, 9.528, 12.123], [1.573, 1.132, 11.051], [6.84, 5.208, 4.365], [3.523, 13.19, 3.735], [4.158, 4.358, 1.48], [13.146, 10.141, 9.843], [0.337, 2.486, 5.645], [13.422, 9.589, 4.362], [2.951, 0.85, 7.476], [5.8, 0.644, 10.111], [14.093, 9.502, 12.045], [9.774, 8.64, 2.304], [11.404, 5.213, 10.146], [5.068, 0.728, 1.487], [6.232, 3.896, 8.755], [11.821, 0.263, 4.273], [0.292, 7.035, 11.769], [13.264, 8.559, 7.914], [13.842, 12.899, 6.81], [13.246, 9.416, 0.333], [5.673, 12.416, 6.62], [11.652, 6.713, 8.228], [11.462, 2.412, 6.909], [6.824, 7.525, 0.599], [1.21, 7.834, 6.778]], "Sb": [[11.821, 3.566, 13.552], [6.889, 11.997, 10.424], [9.281, 7.308, 5.827], [1.733, 3.29, 2.275], [3.19, 6.399, 9.862], [8.758, 2.823, 2.784], [7.011, 9.412, 8.89], [11.549, 13.116, 10.998], [9.303, 2.452, 10.495], [9.509, 8.53, 12.593], [3.365, 4.939, 6.152], [11.185, 12.492, 2.43], [6.79, 11.147, 3.067], [0.846, 3.167, 13.704], [4.189, 5.708, 13.208], [7.968, 0.357, 6.822]], "Se": [[13.023, 12.339, 12.99], [4.758, 5.868, 3.297], [9.148, 2.951, 13.439], [7.042, 8.541, 2.891], [0.451, 1.022, 7.76], [0.842, 5.562, 6.099], [3.953, 8.224, 13.847], [12.093, 9.924, 6.311], [6.912, 6.319, 6.446], [6.875, 2.852, 4.623], [13.641, 11.537, 3.095], [0.629, 5.82, 9.73], [1.564, 9.167, 4.851], [12.294, 7.682, 3.44], [5.739, 13.315, 14.016], [12.218, 4.725, 1.702], [8.903, 5.665, 3.351], [5.997, 2.87, 0.964], [9.651, 8.012, 8.416], [1.334, 6.602, 1.578], [8.695, 12.824, 8.669], [10.85, 10.052, 0.181], [3.561, 4.008, 8.768], [5.735, 14.126, 3.734], [5.801, 1.517, 7.713], [11.004, 2.546, 4.302], [3.935, 11.009, 2.714], [9.099, 2.648, 7.69], [12.076, 6.485, 12.097], [11.144, 5.486, 6.251], [2.913, 2.567, 5.176], [4.984, 11.206, 8.769], [14.111, 12.253, 9.26], [12.12, 1.156, 0.414], [9.73, 10.949, 3.85], [3.129, 12.692, 6.097], [9.356, 13.18, 12.581], [3.348, 8.029, 7.811], [6.319, 2.889, 11.04], [8.684, 0.15, 1.98], [9.293, 6.712, 0.218], [0.035, 0.649, 3.991], [1.86, 12.939, 0.578], [7.336, 9.744, 13.588], [6.299, 10.383, 5.503], [3.019, 2.125, 12.792], [10.834, 10.743, 10.168], [2.025, 10.72, 11.86], [11.381, 13.851, 6.612], [6.063, 7.698, 10.585], [9.044, 5.039, 10.488], [3.405, 14.044, 9.915], [12.058, 2.938, 10.126]]}}, "run_times": ["melt and quench on a learned NEP in LAMMPS, and an anneal on PET-MAD-S 1.6, 6 runs (100 atoms): 1,256 to 1,270 s each on 4 vCPUs (AMD EPYC).", "r²SCAN+rVV10 relaxation in VASP, 6 runs (100 atoms): 648 to 2,059 s each on 16 vCPUs (AMD EPYC).", "r²SCAN response to a field in VASP, 4 runs (100 atoms): 1,134 to 1,594 s each on 16 vCPUs (AMD EPYC, Intel Xeon).", "r²SCAN+rVV10 force constants in VASP, 4 runs (100 atoms): 498 to 809 s each on 16 vCPUs (AMD EPYC).", "r²SCAN+rVV10 elastic constants in VASP, 6 runs (100 atoms): 617 to 1,114 s each on 16 vCPUs (AMD EPYC).", "HSE06 levels in VASP, 4 runs (100 atoms): 169 to 269 s each on 16 vCPUs (AMD EPYC, Intel Xeon).", "r²SCAN optical spectrum in VASP, 4 runs (100 atoms): 338 to 662 s each on 16 vCPUs (AMD EPYC, Intel Xeon)."]}